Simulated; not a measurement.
{"formula": "GaV3O9", "space_group": "C2/c", "property": "lattice thermal conductivity", "of": {"temperature_K": 600}, "method": {"name": "the phonons' Boltzmann equation by relaxation times, with three-phonon and isotope scattering, and wave-like tunnelling between branches, on forces from r²SCAN", "program": "The DFT code and phono3py 4.13, with our own scripts for the force constants", "known_error": "In our tests near 300 K, some in PBEsol, crystals that were too anharmonic for this method or had imaginary modes came out at 0.3 to 4 times the measured value."}, "notes": ["The crystal is taken as perfectly ordered, and any mixing of its elements on one kind of site, as in a solid solution, would usually lower the conductivity, and greatly if their masses differ widely.", "An element's sites are numbered in the order in which the structure lists them.", "Wavevectors q are in the reciprocal axes of the conventional cell.", "The remaining notes are on the crystal's structure and ground state.", "In our tests on thirteen oxides of pentavalent V, the gap in r²SCAN was from 13% narrower than the measured one to 30% wider, and more often wider."], "caution": "Some of these results are doubtful; see the notes after them.", "structure": {"cell": {"a": 13.937, "b": 6.938, "c": 9.948, "beta": 125.86}, "sites": [["Ga", "4c", 0.25, 0.25, 0], ["V", "4e", 0, 0.4815, 0.25], ["V", "8f", 0.1228, 0.1033, 0.1814], ["O", "4a", 0, 0, 0], ["O", "8f", 0.0732, 0.3318, 0.1949], ["O", "8f", 0.1007, 0.3823, 0.9082], ["O", "8f", 0.1645, 0.0321, 0.8443], ["O", "8f", 0.2334, 0.1286, 0.1637]], "relaxed_in": "r²SCAN", "starting_structure": "a calculated one from the Alexandria database"}, "values": {"conductivity_W_per_m_K": null}, "ground_state": {"method": "r²SCAN", "program": "dft", "energy_above_hull_meV_per_atom": 4, "magnetic_order": "none"}, "notes_on_the_results": {"notes": ["The conductivity isn't settled, since the fitted force constants give imaginary phonons, among them one of 17i cm⁻¹ at q = (0, 2/3, 0) (in the Brillouin zone of C2/c), with 68% of its kinetic energy on O (23% on O4 and 16% on O3) and 25% on V (23% on V2), so the crystal may be unstable at 0 K in this method, though the error from the fit or the k-points can be as large in a soft mode.", "With the imaginary modes simply left out, phono3py gives 1.5 W/(m K) at 600 K, as a mean over directions, with principal values from 1.4 to 1.7. That is by relaxation times and tunnelling, and without four-phonon scattering. It may be far off, and counts as no value. In our test in DFT, five real crystals with modes of up to 110i cm⁻¹ came out at 0.3 to 1.9 times their measured conductivities.", "Its harmonic spectrum, by frozen waves, leaves it unsettled whether any mode is imaginary. The lowest came out at 12i cm⁻¹ at q = (0, 2/3, 0)."]}, "run_times": {"this_property": ["Drawing of randomly displaced supercells: 2 s on 4 vCPUs (AMD EPYC).", "r²SCAN single point, 74 runs: from 9 s (78 atoms, 4 k-points) to 48 s (130 atoms, 6 k-points) on 16 vCPUs (AMD EPYC), summing to 23 min.", "r²SCAN DFPT permittivity and Born charges with their ground state (26 atoms, 45 k-points, further k-points of its own for the field's response): 22 s on 16 vCPUs (AMD EPYC).", "phono3py, harmonic phonons, after a fit of force constants to given forces (26 atoms, 210 q-points): 3.2 min on 16 vCPUs (AMD EPYC).", "phono3py, phonon Boltzmann transport by relaxation times with three-phonon scattering, after a fit of force constants to given forces (26 atoms, 210 q-points): 7.2 min on 16 vCPUs (AMD EPYC).", "Together these used 8.9 vCPU-hours."]}}